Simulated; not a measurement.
{"formula": "SrCrO4", "space_group": "P2_1/c", "property": "relaxed structure and ground state", "method": {"name": "HSEsol", "program": "dft", "in_general": "The crystal is relaxed with density functional theory in a plane-wave PAW code, using HSEsol, a hybrid of PBEsol with a quarter of exact exchange at short range, with spin. DFT starts from a learned potential's guess (PET-MAD or PET-OMat) where that lies near the starting structure, and from the starting structure too where the guess goes far. A few collinear magnetic orders are tried wherever a moment survives, and the relaxation keeps the starting symmetry unless such an order lowers it. All this is at 0 K, for perfectly ordered crystals, without zero-point energy, spin–orbit coupling, a Hubbard U or long-range dispersion forces. Here r²SCAN relaxes each crystal first and searches its magnetic orders. HSEsol then relaxes it again on a coarser k-mesh, and its energy is corrected to the usual mesh by the change that r²SCAN shows between the two. In HSE06, where we tested it, that leaves an error of about 2 meV per atom in an insulator, and up to 20 in a metal. Where both functionals give a crystal no moments and a gap of over 0.15 eV, and r²SCAN shows that the coarser mesh displaces its structure, that is corrected in the same way.", "caveats": ["HSEsol keeps HSE06's screening length, which HSE06's authors chose partly by its agreement with 13 solids' measured band gaps, and this crystal may have been among them."]}, "values": {"volume_Å3_per_atom": 13.91, "density_g_per_cm3": 4.05, "formation_energy_eV_per_atom": -2.29, "band_gap_eV": 4.43, "least_direct_gap_eV": 4.46, "magnetic_order": "none"}, "structure": {"cell": {"a": 6.659, "b": 7.324, "c": 8.498, "beta": 126.33}, "sites": [["Sr", "4e", 0.1734, 0.1569, 0.2738], ["Cr", "4e", 0.3101, 0.6644, 0.1967], ["O", "4e", 0.1185, 0.6635, 0.6191], ["O", "4e", 0.1985, 0.5042, 0.256], ["O", "4e", 0.3308, 0.6006, 0.0253], ["O", "4e", 0.4111, 0.2196, 0.1226]], "relaxed_in": "HSEsol", "starting_structure": "a measured one from the Crystallography Open Database", "before_relaxation": {"space_group": "P2_1/c", "cell": {"a": 6.741, "b": 7.375, "c": 8.591, "beta": 126.77}, "sites": [["Sr", "4e", 0.1699, 0.159, 0.2719], ["Cr", "4e", 0.3108, 0.6649, 0.1977], ["O", "4e", 0.1177, 0.6627, 0.6201], ["O", "4e", 0.2022, 0.5055, 0.2584], ["O", "4e", 0.3275, 0.6012, 0.0256], ["O", "4e", 0.4105, 0.2179, 0.1224]]}}, "measured": ["Measured at an unlisted temperature: a = 6.741 Å, b = 7.375 Å, c = 8.591 Å and β = 126.77° (Effenberger and Pertlik, Zeitschrift für Kristallographie, 1986; COD 9014695). The relaxed volume is 2.4% smaller. In the measured cell, the relaxed fractional coordinates put every atom within 0.03 Å of its measured place."], "notes_on_the_results": {"notes": ["Relaxed SrCrO₄: space group P2_1/c, 24 atoms in the primitive cell, 13.91 Å³ per atom, 4.05 g/cm³", "Neighbours: Sr has 9 O at 2.56 to 2.90 Å [1 more O at 3.28 Å]. Cr has 4 O (2 at 1.61, 1 at 1.62 and 1 at 1.63 Å) [CrO₄ tetrahedron, angles 105 to 112°]. O1 has 1 Cr at 1.63 Å and 3 Sr (1 at 2.61, 1 at 2.69 and 1 at 2.90 Å). O2 has 1 Cr at 1.62 Å and 2 Sr at 2.56 and 2.59 Å. O3 has 1 Cr at 1.61 Å and 2 Sr at 2.56 and 2.70 Å. O4 has 1 Cr at 1.61 Å and 2 Sr at 2.56 and 2.60 Å. The shortest Sr–Cr distance is 3.30 Å.", "Formation energy: −2.290 eV per atom, from fcc Sr (space group Fm-3m, ferromagnetic in the lowest state that our search found in HSEsol, unlike the real metal), antiferromagnetic bcc Cr (space group Im-3m) and O₂ molecules.", "Magnetism: no moments. No lower state with moments came from a search in r²SCAN, or from a start with high spins in HSEsol.", "r²SCAN had relaxed the crystal to 14.32 Å³ per atom.", "Band gap (HSEsol): 4.43 eV, indirect, from the zone-boundary point k = (0.5, 0, 0) to a point near k = (0.5, 0.22, 0). At their nearest, the two edges' k-points lie 0.19 Å⁻¹ apart. The least direct gap is 4.46 eV, at a point near k = (0.5, 0.09, 0). On this structure r²SCAN's gap is 3.30 eV, and its least direct gap is 3.32 eV. Here k is in the reciprocal axes of the conventional cell."]}, "run_times": {"this_calculation": ["The learned potential PET-OMat, first guess at the structure, which DFT may not use (24 atoms): 11 s on 4 vCPUs (AMD EPYC).", "r²SCAN single point, 3 runs (24 atoms): from 10 s (36 k-points, spin-polarised) to 16 s (126 k-points) on 16 vCPUs (AMD EPYC), summing to 38 s.", "r²SCAN single point (24 atoms, 12 k-points): 10 s on 4 vCPUs (Intel Xeon).", "r²SCAN relaxation (24 atoms, 36 k-points, 6 steps): 12 s on 16 vCPUs (AMD EPYC).", "HSEsol single point, 3 runs (24 atoms, 12 k-points): from 91 s to 3.5 min (spin-polarised) on 16 vCPUs (AMD EPYC), summing to 7.5 min.", "PBEsol+U single point (24 atoms, 8 k-points, spin-polarised): 19 s on 4 vCPUs (Intel Xeon Platinum 8488C).", "HSEsol relaxation (24 atoms, 12 k-points, 7 steps): 3.8 min on 16 vCPUs (AMD EPYC).", "r²SCAN single point with band energies, 2 runs (24 atoms, 36 k-points): 12 s (bands at 77 k-points) and 18 s (bands at 29 k-points) on 16 vCPUs (AMD EPYC).", "r²SCAN single point with band energies (24 atoms, 36 k-points, bands at 9 k-points): 23 s on 4 vCPUs (Intel Xeon).", "HSEsol single point with band energies (24 atoms, 20 k-points, bands at 5 k-points): 1.9 min on 16 vCPUs (AMD EPYC).", "Together these used 4.0 vCPU-hours."]}}